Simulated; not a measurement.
{"formula": "Ba2Ag7Ga2", "space_group": "C2/m", "property": "relaxed structure and formation energy", "method": {"name": "r²SCAN", "program": "dft", "known_error": "On alloys and other crystals with few anions or none in our tests, it missed measured formation enthalpies by 0.05 eV per atom and volumes by 1.5% on average. Its competing phases and elements may have used any of our builds. Put on one zero, their energies agreed within 0.13 meV per atom in nine of ten, but about one magnetic run in fifty ended in another state."}, "notes": ["A learned potential took the relaxation's first steps, and DFT finished it. No distortion of lower symmetry was looked for, except any that an order of spins or orbitals brings, so the crystal may be unstable against one.", "The hull is built from a list of measured and predicted phases of these elements, in the same method. Most of those were relaxed by a learned potential and then loosely by DFT, which in a few left the potential's cell as it was.", "In our tests the cohesive energies of 22 transition metals missed by 0.4 eV per atom on average, and a compound carries its elements' errors in proportion.", "The states at the Fermi level are averaged over about 0.1 eV.", "A label such as Ag1 counts that element's sites, in the structure's order.", "The formation energy is relative to bcc Ba, fcc Ag and α-Ga.", "Our list of phases has no other structure of this formula, so none was compared."], "structure": {"cell": {"a": 11.823, "b": 7.777, "c": 6.466, "beta": 120.2}, "sites": [["Ba", "4g", 0, 0.2504, 0], ["Ag", "2c", 0, 0, 0.5], ["Ag", "4i", 0.2399, 0, 0.9479], ["Ag", "8j", 0.1443, 0.3144, 0.6231], ["Ga", "4i", 0.2254, 0, 0.5295]], "relaxed_in": "r²SCAN", "before_relaxation": {"source": "a calculated one from the Alexandria database", "space_group": "C2/m", "cell": {"a": 11.929, "b": 7.888, "c": 6.498, "beta": 119.84}, "sites": [["Ba", "4g", 0, 0.2518, 0], ["Ag", "2c", 0, 0, 0.5], ["Ag", "4i", 0.2385, 0, 0.9485], ["Ag", "8j", 0.1428, 0.3138, 0.6215], ["Ga", "4i", 0.226, 0, 0.5288]]}}, "values": {"formation_energy_eV_per_atom": -0.168, "energy_above_hull_meV_per_atom": 82, "cohesive_energy_eV_per_atom": 2.88, "band_gap_eV": 0.0, "states_at_fermi_level_per_eV_per_atom": 0.4, "unenhanced_sommerfeld_coefficient_mJ_per_K2_per_mol_of_atoms": 0.95, "density_g_per_cm3": 7.56, "volume_Å3_per_atom": 23.36, "magnetic_order": "none", "dimensions_of_bonding": 3, "is_polar": false, "nearest_neighbours_Å": {"Ag–Ga": 2.57, "Ba–Ag": 3.51}, "neighbours": {"Ba": "12 Ag at 3.51 to 3.77 Å, 4 Ga (2 at 3.67 and 2 at 3.69 Å) and 2 Ba at 3.88 and 3.90 Å", "Ag1": "2 Ga at 2.57 Å (180° apart), 6 Ag at 2.86 Å and 4 Ba at 3.77 Å [icosahedron]", "Ag2": "1 Ga at 2.62 Å, 5 Ag (2 at 2.80, 1 at 2.86 and 2 at 3.05 Å) and 4 Ba (2 at 3.51 and 2 at 3.59 Å)", "Ag3": "2 Ga at 2.64 and 2.80 Å, 5 Ag at 2.80 to 3.05 Å and 3 Ba (1 at 3.53, 1 at 3.64 and 1 at 3.68 Å)", "Ga": "6 Ag at 2.57 to 2.80 Å and 4 Ba (2 at 3.67 and 2 at 3.69 Å)"}, "shortest_distances_of_other_pairs_Å": {"Ga–Ga": 3.98}, "lowest_mixture_of_other_formulas": [{"formula": "BaAg5", "space_group": "P6/mmm", "share_of_atoms": 0.701, "formation_energy_eV_per_atom": -0.164, "structure_is_from": "the Materials Project"}, {"formula": "BaAgGa3", "space_group": "Cmcm", "share_of_atoms": 0.26, "formation_energy_eV_per_atom": -0.433, "structure_is_by_analogy": true}, {"formula": "BaGa2", "space_group": "P6/mmm", "share_of_atoms": 0.039, "formation_energy_eV_per_atom": -0.577, "structure_is_from": "the Materials Project"}], "energy_above_that_mixture_meV_per_atom": 82}, "notes_on_the_results": {"notes": ["No lower state came from starting with parallel spins."]}, "run_times": {"relaxation_and_ground_state": ["The learned potential PET-MAD, first guess at the structure, which DFT may not use (11 atoms): 14 s on 4 vCPUs (AMD EPYC).", "r²SCAN single point, 2 runs (11 atoms): 26 s (144 k-points, light settings) and 42 s (45 k-points, spin-polarised) on 4 vCPUs (Intel Xeon).", "r²SCAN single point, 3 runs (11 atoms): from 8 s (144 k-points, spin-polarised, light settings) to 19 s (392 k-points) on 16 vCPUs (Intel Xeon), summing to 41 s.", "r²SCAN relaxation (11 atoms, 150 k-points, 5 steps): 20 s on 16 vCPUs (Intel Xeon).", "r²SCAN single point with band energies (11 atoms, 180 k-points, bands at 258 k-points): 47 s on 16 vCPUs (Intel Xeon).", "Together these used 34 vCPU-minutes."]}}